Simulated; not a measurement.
{"formula": "Ta4BS5", "space_group": "C2/m", "property": "relaxed structure and formation energy", "method": {"name": "r²SCAN", "program": "dft", "known_error": "On compounds other than oxides and halides in our tests, it missed measured formation enthalpies by 0.06 eV per atom and volumes by 1.6% on average. Its competing phases and elements may have used any of our builds. Put on one zero, their energies agreed within 0.13 meV per atom in nine of ten, but about one magnetic run in fifty ended in another state."}, "notes": ["A learned potential took the relaxation's first steps, and DFT finished it. No distortion of lower symmetry was looked for, except any that an order of spins or orbitals brings, so the crystal may be unstable against one.", "The values with spin–orbit coupling rest on a further run, with no atom moved. All the others leave it out.", "The hull is built from a list of measured and predicted phases of these elements, in the same method. Most of those were relaxed by a learned potential and then loosely by DFT, which in a few left the potential's cell as it was.", "In our tests the cohesive energies of 22 transition metals missed by 0.4 eV per atom on average, and a compound carries its elements' errors in proportion.", "The states at the Fermi level are averaged over about 0.1 eV.", "A label such as Ta1 counts that element's sites, in the structure's order.", "The formation energy is relative to bcc Ta, α-rhombohedral B and orthorhombic S₈.", "Our list of phases has no other structure of this formula, so none was compared."], "values": {"formation_energy_eV_per_atom": -1.153, "energy_above_hull_meV_per_atom": 18, "cohesive_energy_eV_per_atom": 6.43, "band_gap_eV": 0.0, "states_at_fermi_level_per_eV_per_atom": 0.2, "unenhanced_sommerfeld_coefficient_mJ_per_K2_per_mol_of_atoms": 0.47, "density_g_per_cm3": 8.46, "volume_Å3_per_atom": 17.56, "magnetic_order": "none", "formation_energy_with_spin_orbit_eV_per_atom": -1.149, "band_gap_with_spin_orbit_eV": 0.0, "states_at_fermi_level_with_spin_orbit_per_eV_per_atom": 0.21, "dimensions_of_bonding": 3, "is_polar": false, "nearest_neighbours_Å": {"Ta–B": 2.15, "Ta–S": 2.44}, "neighbours": {"Ta1": "1 B at 2.15 Å, 5 S (2 at 2.44, 2 at 2.48 and 1 at 2.77 Å) and 4 Ta at 3.12 Å [TaBS₅ octahedron, uneven bonds, angles 80 to 99°]", "Ta2": "2 B at 2.26 Å, 4 S (1 at 2.46, 1 at 2.55 and 2 at 2.60 Å) and 5 Ta (1 at 3.00 and 4 at 3.12 Å) [TaB₂S₄ octahedron, angles 81 to 97°]", "B": "6 Ta (2 at 2.15 and 4 at 2.26 Å)", "S1": "4 Ta at 2.60 Å", "S2": "4 Ta (2 at 2.48, 1 at 2.55 and 1 at 2.77 Å)", "S3": "3 Ta (2 at 2.44 and 1 at 2.46 Å)"}, "lowest_mixture_of_other_formulas": [{"formula": "Ta5S8", "space_group": "P6_3/mmc", "share_of_atoms": 0.78, "formation_energy_eV_per_atom": -1.24, "structure_is_by_analogy": true}, {"formula": "TaB", "space_group": "Cmcm", "share_of_atoms": 0.16, "formation_energy_eV_per_atom": -0.884, "structure_is_from": "the Materials Project"}, {"formula": "TaBS", "space_group": "R3m", "share_of_atoms": 0.06, "formation_energy_eV_per_atom": -1.04, "structure_is_from": "our own calculations"}], "energy_above_that_mixture_meV_per_atom": 18}, "structure": {"cell": {"a": 15.341, "b": 3.386, "c": 6.941, "beta": 103.11}, "sites": [["Ta", "4i", 0.1438, 0, 0.0763], ["Ta", "4i", 0.499, 0, 0.2156], ["B", "2a", 0, 0, 0], ["S", "2c", 0, 0, 0.5], ["S", "4i", 0.3289, 0, 0.1643], ["S", "4i", 0.3371, 0, 0.6639]], "relaxed_in": "r²SCAN", "before_relaxation": {"source": "a calculated one from the Alexandria database", "space_group": "C2/m", "cell": {"a": 15.397, "b": 3.388, "c": 6.979, "beta": 102.85}, "sites": [["Ta", "4i", 0.1441, 0, 0.0755], ["Ta", "4i", 0.4988, 0, 0.2162], ["B", "2a", 0, 0, 0], ["S", "2c", 0, 0, 0.5], ["S", "4i", 0.3284, 0, 0.166], ["S", "4i", 0.3374, 0, 0.6639]]}}, "notes_on_the_results": {"notes": ["Through its 5 S, Ta1 shares edges with 4 Ta, and corners with 5 Ta (Ta–S–Ta 77 to 175°). Through its 4 S, Ta2 shares an edge with 1 Ta, and corners with 9 Ta (Ta–S–Ta 77 to 180°). That count leaves out B.", "The relaxed crystal is itself among the listed phases, one from Alexandria.", "No lower state came from starting with parallel spins."]}, "run_times": {"relaxation_and_ground_state": ["The learned potential PET-MAD, first guess at the structure, which DFT may not use (10 atoms): 8 s on 4 vCPUs (Intel Xeon).", "r²SCAN single point, 3 runs (10 atoms): from 5 s (192 k-points, light settings) to 12 s (192 k-points, spin-polarised, light settings) on 4 vCPUs, summing to 24 s.", "r²SCAN single point, 2 runs (10 atoms): 5 s (192 k-points, spin-polarised, light settings) and 6 s (525 k-points) on 16 vCPUs.", "r²SCAN relaxation (10 atoms, 240 k-points, 7 steps): 19 s on 4 vCPUs (AMD EPYC 9R45).", "r²SCAN single point with band energies (10 atoms, 288 k-points, bands at 348 k-points): 29 s on 4 vCPUs (Intel Xeon Platinum 8488C).", "r²SCAN single point with density of states (10 atoms, 120 k-points, 960-point k-mesh for the density of states): 18 s on 4 vCPUs (Intel Xeon 6975P-C).", "r²SCAN+SOC single point with density of states (10 atoms, 120 k-points, 960-point k-mesh for the density of states): 28 s on 16 vCPUs (AMD EPYC).", "Together these used 17 vCPU-minutes."]}}